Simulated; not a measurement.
{"title": "The residual resistivity of Ta (bcc) with Ag on sites of Ta, 3.0 for each 100 of all its sites", "composition, at.%": {"Ta": 97.0, "Ag": 3.0}, "the perfect crystal": "Ta (bcc), Im-3m (229)", "series": ["The residual resistivity of Ta (bcc) with Ag on sites of Ta", "The residual resistivity of Ta (bcc) with defects, about 3 for each 100 of all the crystal's sites", "The residual resistivity of metals with Ag on sites of the host, about 3 for each 100 of all the crystal's sites"], "method": "The Kubo–Greenwood formula, summed by our own script on the levels and velocities of plane-wave PAW DFT in VASP 6.6.1, in r²SCAN, PBEsol and LDA, all on structures that PBEsol relaxed at 400 eV on 2×2×2 k-points. Each method has one self-consistent run on each cell, on 8 other inequivalent k-points, at 400 eV, with a Gaussian smearing of 0.1 eV and the PBE PAW datasets Ag and Ta. The runs have no spin, and no moments were tried. A periodic cell conducts perfectly by itself, so each one's conductivity, as a mean over directions, was summed with an added scattering rate η of 0.1 to 0.5 eV (a Lorentzian's half width), and fitted to 1/(ρ + aη) + cη. The result is the cells' mean ρ, and the extrapolation is our own. The atoms are at rest, so it leaves out phonons, as well as grain boundaries, surfaces, spin–orbit coupling and localisation beyond the cell.", "structures found by": "Three supercells of different shapes each had 200 Ta sites. In each, 6 random Ta atoms were replaced by Ag. Each cell was shaken and relaxed on the learned potential PET-MAD, and PBEsol then relaxed its atoms and its cell. The disorder is frozen in, and wasn't annealed. We didn't calculate whether the crystal would hold so much, or would hold it in this form, so a real film may instead have other defects, clusters or a second phase.", "our tests": "We compared about 680 of our results with about 3 defects for each 100 sites, in PBEsol, with the dilute limit by another method and program, which they needn't match exactly. In hosts with ample carriers, about 530 defects with no spin gave a median of 0.99 times that limit, with four fifths between 0.78 and 1.22 times, and all between 0.3 and 2.5. Another 70 weak scatterers, whose limit is under 5 µΩ·cm, gave 0.8 to 2.3 times, and 34 that were run with spin 0.2 to 1.9. In semimetals and other hosts with few carriers, 46 gave 0.1 to 3.3 times. That leaves out the cases that we call unresolved and ten whose guests lay in another place, and no larger amount was compared. The functionals share these errors, so their spread is no bound on them.", "lab check": "This method narrowly passed its lab check on crystals. r²SCAN (or PBEsol, for three with moments) was off by a factor of 1.32 on average, where our limit for passing is 1.35, against the measured residual resistivities of 21 crystals with 2 to 26% of vacancies or solutes. It gave 0.6 to 1.3 times the measured value, but 3.5 times for one nitride whose perfect crystal is unstable. It put in the right order all ten pairs that differ only in amount, and whose measured values differ by over 20%. None had interstitials or exchanged atoms, and none was of NiAl, TiN, Ru, Mo, Rh or Ir.", "results": {"r²SCAN": {"the residual resistivity, in µΩ·cm": 13.1, "the same from each cell alone, µΩ·cm": [12.5, 14.0, 12.9], "the same from η of 0.2 to 0.6 eV, µΩ·cm": 13.8, "the same for the perfect crystal, which should give zero, µΩ·cm": 0.0, "states at the Fermi level, per eV and atom": 1.1, "the perfect crystal's states there": 1.2}, "PBEsol": {"the residual resistivity, in µΩ·cm": 13.3, "the same from each cell alone, µΩ·cm": [13.3, 14.2, 12.5], "the same from η of 0.2 to 0.6 eV, µΩ·cm": 14.0, "the same for the perfect crystal, which should give zero, µΩ·cm": 0.0, "states at the Fermi level, per eV and atom": 1.1, "the perfect crystal's states there": 1.3}, "LDA": {"the residual resistivity, in µΩ·cm": 13.6, "the same from each cell alone, µΩ·cm": [13.9, 14.5, 12.4], "the same from η of 0.2 to 0.6 eV, µΩ·cm": 14.3, "the same for the perfect crystal, which should give zero, µΩ·cm": 0.0, "states at the Fermi level, per eV and atom": 1.1, "the perfect crystal's states there": 1.3}}, "the methods' range, as % of their mean": 4, "the resistivity over the number of defects for each 100 of all the sites, µΩ·cm": {"r²SCAN": 4.4, "PBEsol": 4.4, "LDA": 4.5}, "each element's rough share of the states at the Fermi level within the atoms' spheres, in r²SCAN, %": {"Ta": 99, "Ag": 1}, "the relaxed cells, in PBEsol": {"density, g/cm³": 17.0, "the perfect crystal's density, g/cm³": 17.1, "swelling over the perfect crystal with as many sites, % by volume (unsure by 0.5 points or more)": -0.2, "the largest principal strain of any cell against the perfect crystal, at equal volumes, % (unsure by up to 2 points)": 0.2, "rms move of the atoms from their sites, Å": 0.03, "shortest and typical distance from an atom of the first element to the nearest of the second, Å": {"Ag–Ag": [2.83, 4.72], "Ag–Ta": [2.84, 2.86], "Ta–Ta": [2.77, 2.8]}}, "the first cell": {"vectors, Å": [[-3.271, -6.543, -13.083], [3.265, -13.078, 6.538], [-14.726, -1.64, 4.91]], "atoms, Å": [["Ag", -8.19, -11.45, -4.91], ["Ag", -9.81, -16.35, 0.0], ["Ag", -4.92, -11.45, 1.63], ["Ag", -13.1, -6.55, 3.27], ["Ag", -9.81, -3.27, 3.28], ["Ag", -8.18, -1.63, 1.64], ["Ta", -9.85, -19.6, -3.24], ["Ta", -8.2, -18.0, -4.87], ["Ta", -6.57, -16.36, -6.54], ["Ta", -6.51, -19.6, -3.24], ["Ta", -4.92, -18.0, -4.9], ["Ta", -3.28, -16.36, -6.54], ["Ta", -1.64, -14.72, -8.18], ["Ta", -1.64, -17.99, -4.92], ["Ta", -14.73, -14.72, -4.91], ["Ta", -13.08, -13.08, -6.55], ["Ta", -14.72, -17.99, -1.63], ["Ta", -13.09, -16.36, -3.27], ["Ta", -11.44, -14.72, -4.9], ["Ta", -9.84, -13.13, -6.56], ["Ta", -8.19, -11.46, -8.18], ["Ta", -6.55, -9.82, -9.81], ["Ta", -4.9, -8.18, -11.44], ["Ta", -13.09, -19.61, 0.01], ["Ta", -11.48, -18.02, -1.66], ["Ta", -9.81, -16.35, -3.29], ["Ta", -8.19, -14.72, -4.9], ["Ta", -6.53, -13.11, -6.58], ["Ta", -4.92, -11.45, -8.18], ["Ta", -3.27, -9.82, -9.83], ["Ta", -8.16, -18.03, -1.67], ["Ta", -6.56, -16.35, -3.28], ["Ta", -4.92, -14.72, -4.91], ["Ta", -3.29, -13.08, -6.54], ["Ta", -1.63, -11.44, -8.16], ["Ta", -4.91, -17.97, -1.63], ["Ta", -3.28, -16.35, -3.27], ["Ta", -1.66, -14.71, -4.91], ["Ta", 0.0, -16.35, -3.28], ["Ta", -16.35, -9.82, -6.55], ["Ta", -14.74, -8.15, -8.15], ["Ta", -14.73, -11.45, -4.92], ["Ta", -13.06, -9.82, -6.52], ["Ta", -11.43, -8.13, -8.16], ["Ta", -14.72, -14.72, -1.63], ["Ta", -13.09, -13.07, -3.28], ["Ta", -11.46, -11.45, -4.91], ["Ta", -9.86, -9.79, -6.59], ["Ta", -8.2, -8.18, -8.18], ["Ta", -6.55, -6.55, -9.81], ["Ta", -13.1, -16.36, -0.01], ["Ta", -11.49, -14.7, -1.66], ["Ta", -9.85, -13.12, -3.24], ["Ta", -6.53, -9.79, -6.57], ["Ta", -4.91, -8.18, -8.18], ["Ta", -3.27, -6.55, -9.82], ["Ta", -11.48, -18.02, 1.67], ["Ta", -8.17, -14.7, -1.68], ["Ta", -6.51, -13.1, -3.25], ["Ta", -4.9, -11.45, -4.92], ["Ta", -3.28, -9.82, -6.54], ["Ta", -16.36, -9.82, -3.27], ["Ta", -8.15, -18.02, 1.66], ["Ta", -6.54, -16.34, 0.01], ["Ta", -4.91, -14.72, -1.63], ["Ta", -3.29, -13.08, -3.26], ["Ta", -1.62, -11.45, -4.91], ["Ta", -3.27, -16.34, 0.0], ["Ta", -1.64, -14.72, -1.64], ["Ta", 0.0, -13.08, -3.27], ["Ta", -0.01, -16.35, 0.0], ["Ta", -14.72, -8.18, -4.92], ["Ta", -13.09, -6.56, -6.55], ["Ta", -14.73, -11.45, -1.63], ["Ta", -13.08, -9.82, -3.26], ["Ta", -11.46, -8.18, -4.91], ["Ta", -9.81, -6.54, -6.53], ["Ta", -13.09, -13.09, 0.0], ["Ta", -11.45, -11.46, -1.63], ["Ta", -9.85, -9.79, -3.24], ["Ta", -8.18, -8.17, -4.9], ["Ta", -6.55, -6.55, -6.53], ["Ta", -4.92, -4.91, -8.17], ["Ta", -13.09, -16.35, 3.27], ["Ta", -11.48, -14.69, 1.66], ["Ta", -9.81, -13.07, 0.0], ["Ta", -8.18, -11.45, -1.61], ["Ta", -6.52, -9.8, -3.23], ["Ta", -4.92, -8.18, -4.91], ["Ta", -3.27, -6.54, -6.54], ["Ta", -9.82, -16.35, 3.28], ["Ta", -8.14, -14.68, 1.66], ["Ta", -6.59, -13.11, -0.04], ["Ta", -4.92, -11.45, -1.65], ["Ta", -3.29, -9.82, -3.27], ["Ta", -1.64, -8.18, -4.91], ["Ta", -6.55, -16.34, 3.26], ["Ta", -4.92, -14.73, 1.61], ["Ta", -3.25, -13.1, -0.03], ["Ta", -1.65, -11.45, -1.63], ["Ta", -14.72, -11.45, 1.64], ["Ta", -1.65, -14.71, 1.64], ["Ta", -0.01, -13.08, 0.0], ["Ta", 1.63, -14.71, 1.63], ["Ta", -16.36, -6.55, -3.26], ["Ta", -14.71, -8.17, -1.63], ["Ta", -13.08, -6.53, -3.3], ["Ta", -13.09, -9.81, 0.01], ["Ta", -11.46, -8.17, -1.62], ["Ta", -9.81, -6.56, -3.26], ["Ta", -8.19, -4.91, -4.91], ["Ta", -13.1, -13.09, 3.28], ["Ta", -11.47, -11.45, 1.63], ["Ta", -9.81, -9.8, -0.01], ["Ta", -8.19, -8.18, -1.64], ["Ta", -6.56, -6.55, -3.28], ["Ta", -4.91, -4.91, -4.9], ["Ta", -11.45, -14.72, 4.89], ["Ta", -9.81, -13.08, 3.26], ["Ta", -8.2, -11.45, 1.64], ["Ta", -6.58, -9.79, -0.03], ["Ta", -4.91, -8.18, -1.62], ["Ta", -3.27, -6.54, -3.27], ["Ta", -1.62, -4.9, -4.9], ["Ta", -9.81, -16.35, 6.57], ["Ta", -8.19, -14.73, 4.92], ["Ta", -6.57, -13.1, 3.31], ["Ta", -3.25, -9.79, -0.03], ["Ta", -1.63, -8.17, -1.64], ["Ta", -4.93, -14.72, 4.9], ["Ta", -3.27, -13.11, 3.31], ["Ta", -1.63, -11.45, 1.64], ["Ta", 0.0, -9.81, -0.01], ["Ta", -1.65, -14.73, 4.92], ["Ta", -0.02, -13.08, 3.27], ["Ta", -13.07, -13.09, 6.55], ["Ta", -14.72, -4.91, -1.63], ["Ta", -14.76, -8.21, 1.62], ["Ta", -13.1, -6.55, -0.01], ["Ta", -11.46, -4.91, -1.64], ["Ta", -13.09, -9.83, 3.27], ["Ta", -11.42, -8.2, 1.61], ["Ta", -9.82, -6.53, 0.02], ["Ta", -8.18, -4.9, -1.61], ["Ta", -6.55, -3.26, -3.26], ["Ta", -11.46, -11.44, 4.91], ["Ta", -9.82, -9.82, 3.27], ["Ta", -8.19, -8.17, 1.65], ["Ta", -6.54, -6.55, 0.01], ["Ta", -4.92, -4.92, -1.65], ["Ta", -3.27, -3.28, -3.27], ["Ta", -11.45, -14.74, 8.19], ["Ta", -9.82, -13.07, 6.54], ["Ta", -8.19, -11.44, 4.89], ["Ta", -6.58, -9.78, 3.3], ["Ta", -4.92, -8.17, 1.63], ["Ta", -3.27, -6.55, 0.0], ["Ta", -1.65, -4.9, -1.63], ["Ta", -8.2, -14.71, 8.16], ["Ta", -6.59, -13.05, 6.51], ["Ta", -4.92, -11.46, 4.92], ["Ta", -3.26, -9.79, 3.3], ["Ta", -1.65, -8.19, 1.64], ["Ta", -0.03, -6.57, 0.03], ["Ta", -3.27, -13.06, 6.51], ["Ta", -1.65, -11.44, 4.9], ["Ta", -0.02, -9.81, 3.27], ["Ta", -0.02, -13.08, 6.54], ["Ta", 1.63, -11.45, 4.9], ["Ta", -14.74, -4.88, 1.61], ["Ta", -11.45, -4.91, 1.58], ["Ta", -9.83, -3.29, -0.03], ["Ta", -13.09, -9.81, 6.53], ["Ta", -11.43, -8.19, 4.92], ["Ta", -9.81, -6.53, 3.26], ["Ta", -8.17, -4.93, 1.62], ["Ta", -6.53, -3.31, -0.02], ["Ta", -11.46, -11.45, 8.18], ["Ta", -9.82, -9.82, 6.55], ["Ta", -8.21, -8.17, 4.9], ["Ta", -6.53, -6.53, 3.28], ["Ta", -4.92, -4.89, 1.62], ["Ta", -3.28, -3.27, 0.0], ["Ta", -1.65, -1.64, -1.64], ["Ta", -9.82, -13.08, 9.8], ["Ta", -8.18, -11.46, 8.18], ["Ta", -6.55, -9.82, 6.52], ["Ta", -4.92, -8.19, 4.91], ["Ta", -3.28, -6.55, 3.28], ["Ta", -1.63, -4.9, 1.63], ["Ta", -0.01, -3.24, 0.02], ["Ta", -1.63, -8.18, 4.9], ["Ta", 0.0, -6.54, 3.25], ["Ta", -13.08, -3.26, 3.26], ["Ta", -13.09, -6.55, 6.56], ["Ta", -11.44, -4.89, 4.95], ["Ta", -8.15, -4.94, 4.94], ["Ta", -6.52, -3.31, 3.31], ["Ta", -4.91, -1.65, 1.65], ["Ta", -14.71, -1.65, 4.9]]}, "run_times": ["relaxations with the learned potential PET-MAD, and not DFT, 4 runs (200 atoms): 20 to 104 s each on 4 vCPUs (AMD EPYC, Intel Xeon).", "PBEsol relaxation, in VASP, 7 runs (200 atoms): 259 to 3,222 s each on 32 vCPUs (AMD EPYC, Intel Xeon).", "r²SCAN single point with optical matrix elements, in VASP, 6 runs (200 atoms): 2,482 to 5,661 s each on 32 vCPUs (AMD EPYC, Intel Xeon).", "PBEsol single point with optical matrix elements, in VASP, 6 runs (200 atoms): 925 to 3,510 s each on 32 vCPUs (AMD EPYC, Intel Xeon).", "LDA single point with optical matrix elements, in VASP, 6 runs (200 atoms): 1,363 to 3,002 s each on 32 vCPUs (AMD EPYC, Intel Xeon)."]}